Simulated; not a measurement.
{"formula": "In4AsP3", "space_group": "Amm2", "property": "surface energy and band edges", "of": {"face": "(0 1 1)", "terminations": ["2 In, with 2 P at 0.83 Å beneath it as cut", "AsP, with 2 In at 0.88 Å beneath it as cut"]}, "method": {"name": "r²SCAN+rVV10 on a slab", "program": "dft"}, "notes": ["The cut breaks 3.3 In–As (2.61 Å) and 3.3 In–P (2.57 Å) bonds per nm², for the two new faces together.", "The slab's two sides differ, so its energy and stress are their means, and any pair of numbers is in the order of the terminations.", "The slab is bare and stoichiometric. A learned potential (PET-OMat) chose its cut."], "caution": "Some of these results are doubtful; see the notes after them.", "values": {"mean_surface_energy_J_per_m2": null, "ionisation_energy_eV": null, "electron_affinity_eV": null}, "structure": {"cell": {"a": 4.195, "b": 8.392, "c": 11.87}, "sites": [["In", "2a", 0, 0, 0], ["In", "2a", 0, 0, 0.4955], ["In", "4e", 0.5, 0.2456, 0.2438], ["As", "2b", 0.5, 0, 0.8704], ["P", "2b", 0.5, 0, 0.371], ["P", "4d", 0, 0.2493, 0.6208]], "relaxed_in": "r²SCAN+rVV10", "starting_structure": "a calculated one from the Materials Project", "slab": {"atoms": 24, "thickness_A": 20.6, "surface_cell": {"a": 4.2, "b": 7.27, "gamma": 90.0}}}, "ground_state": {"method": "r²SCAN+rVV10", "program": "dft", "energy_above_hull_meV_per_atom": 4, "magnetic_order": "none"}, "notes_on_the_results": {"notes": ["As cut, the slab seems to have an electric field inside, from a polar cut or from charge that passes between its sides, and it wasn't relaxed. Another termination of this face needn't have one. Such a field tilts a slab's levels, and makes its energy depend on its thickness. So its figures are unreliable, and none is given as a value.", "The remaining notes are on the crystal's structure and ground state.", "At its size, the gap in r²SCAN+rVV10 is typically 20 to 40% too narrow, by our tests, and can be under half the real one."], "on_the_method": {"known_error": "None applies, since it gives no value."}}, "run_times": {"this_property": ["The learned potential PET-OMat, first guess at the structure, which DFT may not use (8 atoms): 8 s on 4 vCPUs (AMD EPYC).", "The learned potential PET-OMat, screening and relaxations of candidate slabs, 4 runs (at most 128 atoms): from 24 s (1 face) to 4.1 min (13 faces) on 16 vCPUs, summing to 6.9 min.", "r²SCAN+rVV10 single point, 25 runs: from 15 s (16 atoms, 96 k-points) to 2.6 min (64 atoms, 49 k-points, cell with vacuum) on 16 vCPUs (AMD EPYC), summing to 22 min.", "r²SCAN+rVV10 single point, 5 runs: from 13 s (8 atoms, 144 k-points) to 36 s (24 atoms, 8 k-points, cell with vacuum) on 4 vCPUs (AMD EPYC), summing to 1.8 min.", "r²SCAN+rVV10 relaxation in a fixed cell, 8 runs (cell with vacuum): from 26 s (24 atoms, 12 k-points, 5 steps) to 58 s (40 atoms, 12 k-points, 6 steps) on 16 vCPUs (AMD EPYC), summing to 5.2 min.", "r²SCAN+rVV10 single point with band energies, 4 runs (cell with vacuum): from 53 s (40 atoms, 16 k-points, bands at 13 k-points) to 99 s (64 atoms, 16 k-points, bands at 16 k-points) on 16 vCPUs (AMD EPYC), summing to 5.1 min.", "r²SCAN+rVV10 single point with band energies, 2 runs (8 atoms, bands at 1 k-point): 10 s (105 k-points) and 11 s (96 k-points) on 4 vCPUs (AMD EPYC).", "HSE06 single point with band energies (8 atoms, 105 k-points, bands at 1 k-point): 27 s on 16 vCPUs (AMD EPYC).", "HSE06 single point, 4 runs (cell with vacuum): from 5.2 min (24 atoms, 9 k-points) to 37 min (48 atoms, 4 k-points) on 16 vCPUs (AMD EPYC), summing to 78 min.", "Together these used 31 vCPU-hours.", "These runs were for 7 cuts of its faces together."]}}